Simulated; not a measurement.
{"formula": "In3TeCl7", "space_group": "Cm", "property": "electric field gradients and quadrupole couplings", "method": {"name": "r²SCAN+rVV10", "program": "dft", "known_error": "In our tests on 74 crystals, 83 quadrupole couplings of various elements lay typically 10% from the measured ones, and within 25% four times in five, though small ones can be far off."}, "notes": ["The gradients are for atoms at rest. Vzz is the tensor's principal value of largest size. A coupling is the size of eQVzz/h, for the isotope's tabulated quadrupole moment Q (Stone, IAEA, INDC(NDS)-0833, 2021). A site's number counts its element's sites in the structure's order.", "Spin–orbit coupling is left out, which can move the gradients at and beside In and Te. In our tests it moved some heavy elements' by next to nothing, and Bi's in Bi₂Se₃ by over half.", "The remaining notes are on the crystal's structure and ground state.", "The gap of a halide in r²SCAN+rVV10 is typically 25 to 35% too narrow, by our tests.", "With spin–orbit coupling a gap in r²SCAN+rVV10 is usually too narrow, so it needn't be nearer the real one than the gap without."], "caution": "Some of these results are doubtful; see the notes after them.", "values": {"sites": {"In1": {"Vzz_1e21_V_per_m2": -1.79, "asymmetry": 0.26, "isotope": "115In", "quadrupole_coupling_size_MHz": 33.4, "highest_NQR_line_MHz": 5.53}, "In2": {"Vzz_1e21_V_per_m2": -1.62, "asymmetry": 0.67, "isotope": "115In", "quadrupole_coupling_size_MHz": 30.2, "highest_NQR_line_MHz": 4.85}, "Te": {"Vzz_1e21_V_per_m2": 1.1, "asymmetry": 0.92}, "Cl1": {"Vzz_1e21_V_per_m2": -13.8, "asymmetry": 0.55, "Vzz_axis": "at 89° to its shortest bond (to In)", "isotope": "35Cl", "quadrupole_coupling_size_MHz": 27.3, "highest_NQR_line_MHz": 14.3}, "Cl2": {"Vzz_1e21_V_per_m2": -5.31, "asymmetry": 0.01, "Vzz_axis": "at 60° to its shortest bond (to In)", "isotope": "35Cl", "quadrupole_coupling_size_MHz": 10.5, "highest_NQR_line_MHz": 5.24}, "Cl3": {"Vzz_1e21_V_per_m2": -12.9, "asymmetry": 0.48, "Vzz_axis": "at 90° to its shortest bond (to In)", "isotope": "35Cl", "quadrupole_coupling_size_MHz": 25.5, "highest_NQR_line_MHz": 13.3}, "Cl4": {"Vzz_1e21_V_per_m2": -13.5, "asymmetry": 0.52, "Vzz_axis": "at 90° to its shortest bond (to In)", "isotope": "35Cl", "quadrupole_coupling_size_MHz": 26.7, "highest_NQR_line_MHz": 14.0}, "Cl5": {"Vzz_1e21_V_per_m2": -12.7, "asymmetry": 0.42, "Vzz_axis": "at 90° to its shortest bond (to In)", "isotope": "35Cl", "quadrupole_coupling_size_MHz": 25.1, "highest_NQR_line_MHz": 12.9}}}, "structure": {"cell": {"a": 13.206, "b": 7.62, "c": 8.916, "beta": 136.37}, "sites": [["In", "2a", 0, 0, 0], ["In", "4b", 0.2378, 0.239, 0.9931], ["Te", "2a", 0.3052, 0, 0.2936], ["Cl", "2a", 0.1934, 0, 0.7456], ["Cl", "2a", 0.7104, 0, 0.7557], ["Cl", "2a", 0.7634, 0, 0.1951], ["Cl", "4b", 0.459, 0.2661, 0.7517], ["Cl", "4b", 0.5061, 0.2591, 0.2029]], "relaxed_in": "r²SCAN+rVV10", "starting_structure": "a calculated one from the Alexandria database"}, "ground_state": {"method": "r²SCAN+rVV10", "program": "dft", "energy_above_hull_meV_per_atom": 37, "magnetic_order": "none"}, "notes_on_the_results": {"notes": ["By Löwdin's projections, Cl1's p orbital along the axis of Vzz holds 1.94 electrons, and the two across it 1.72 each on average; Cl3's p orbital along the axis of Vzz holds 1.94 electrons, and the two across it 1.73 each on average; Cl4's p orbital along the axis of Vzz holds 1.95 electrons, and the two across it 1.73 each on average. These counts move charge from anions to cations, so they compare only between sites with like neighbours, and to about 0.03 electron. In our tests such counts followed large changes of a gradient, but not always those of about 10%.", "Where the asymmetry is near 1, Vzz's sign and axis say little."]}, "run_times": {"this_property": ["r²SCAN+rVV10 single point with electric field gradients (11 atoms, 5×5×5 k-mesh): 7 s on 16 vCPUs (AMD EPYC).", "r²SCAN+rVV10 single point (11 atoms, 5×5×5 k-mesh): 8 s on 16 vCPUs (AMD EPYC).", "Together these used 4.0 vCPU-minutes."]}}